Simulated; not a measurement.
{"property": "hyperfine couplings of a paramagnetic defect, as ESR and ENDOR would see them", "host": "diamond", "formula": "C", "defect": "Mg on a site of C next to Sn on a site of C", "symbol": "Mg_C–Sn_C", "charge": -1, "spin_S": "1/2", "method": "Every coupling is calculated by DFT, and not measured, in the plane-wave PAW program VASP 6.6.1 (a patched build), with the tensors as in Szász, Hornos, Marsman and Gali (Phys. Rev. B 88, 075202). Each is under its method's name: the screened hybrid HSE06; DD-PBE0, an unscreened hybrid with a share of 1/ε∞ = 0.173 of exact exchange (with ε∞ from r²SCAN in our DFT code); the meta-GGA r²SCAN; or the GGA PBEsol. With less exact exchange a trapped carrier tends to spread further. The cell has 216 sites, on r²SCAN's lattice from our DFT code, with the Γ point alone, a cutoff of 405 eV and the PAW files C, Mg_pv and Sn_d_GW. The starting structure and the spin came from an earlier search over sites, shapes and spins, in r²SCAN and HSE06 in our DFT code. HSE06 relaxed it at that spin, aiming at forces under 0.05 eV/Å. Each method was then made self-consistent at that one structure and spin, from HSE06's orbitals. The contact term includes VASP's perturbative term for the core's polarisation at C, which VASP finds with a GGA's potential in every method. It leaves out the frozen core's polarisation at Mg and Sn. The calculation is scalar-relativistic, with no spin–orbit coupling, and so has no g shift and no orbital term. It has no vibrations either. Nuclear spins, moments and abundances are from EasySpin's table, after Stone (IAEA INDC(NDS)-0658 and 0650).", "lab_check": "For nuclei other than transition-metal guests' own, the method passed its check against 73 measured couplings of 45 centres: HSE06's median error in a coupling's size was 7%, with 65 within 30%. DD-PBE0's was 7%, r²SCAN's 10% and PBEsol's 19%. HSE06's median error in 16 measured quadrupole couplings' sizes was 8%, and 58 of 71 centres had the point group of their source's model. Signs weren't checked, and many of the measured values were read from abstracts or from others' tables. Another 8 measured centres have no finished calculation.", "known_error": "In tests in HSE06 on a few centres, the largest coupling of the atom with the most spin changed by up to 7% in a cell twice as large (5 centres, in SiC, AlN, Si₃N₄ and HfO₂), by up to 3% with a higher cutoff and finer grids (9 centres), and by under 1% when relaxed further (10). In the first two of those tests, weaker couplings changed by up to 11% and 6%. All of those were at the Γ point. For five more centres in smaller cells of InGaZnO₄, In₂O₃ and ZnO, three of them at a mean-value point, the higher cutoff and finer grids changed none by over 4%. In narrower gaps the spin reaches further, and the errors are larger: for Se⁺ in Si, in PBEsol, 512 sites on a mesh changed the nearest Si's coupling by about 20%, and a weaker one by over a factor of two. Each PAW file was tested on a few small radicals or free ions, against all-electron X2C in PySCF in the same functional, with the coupling's operator by our own code. Each isotope below has VASP's error in a for the worst test with s-like spin, and for the worst with pure p or d spin, whose a comes from polarisation alone, where there was such a test. Those errors are percentages of the all-electron HSE06 value, and a positive one lies on the side away from zero. With p or d spin, much of r²SCAN's and PBEsol's difference from HSE06 in a is this error in the core's treatment, so b and the atoms' spins compare the functionals more fairly. The field gradients weren't tested in that way. Quadrupole couplings of B, Zn, Ga, Ge and In may be somewhat off. Searching 61 defects again, with three times the random moves, found a lower state at 7 of their 183 stable charges (4%).", "definitions": "Couplings are for H = S·A·I, with the state's whole spin S, and include the sign of the isotope's magnetic moment. The isotropic part a is the contact term. The axial part b is half of the dipolar principal value of largest size, so an axial tensor has a + 2b along its axis and a − b across it. At g = 2, 28.0 MHz splits a line by 1 mT. Vzz is the electric field gradient's principal value of largest size, and η is |Vxx − Vyy|/|Vzz|. In the methods other than HSE06, b and Vzz are from the principal values whose axes lie nearest to HSE06's. An atom's spin is the net spin, in electrons, of all the space that is nearer to it than to any other atom, so a vacancy's is shared among its neighbours. The parts by angular momentum are those within its PAW sphere, which misses much of a diffuse orbital and can take in some of a neighbour's. Places are in Å from the defect's middle. They and the axes are in the Cartesian frame of the primitive cell below. A small v is a vacancy.", "structure_in_HSE06": {"in_words": "One Mg lies between the sites, with 9 C at 1.82 to 2.07 Å and 1 Sn at 2.30 Å. One Sn lies 0.52 Å from a 4-fold site of C, with 6 C at 1.99 to 2.31 Å and 1 Mg at 2.30 Å. A 4-fold site of C is empty, 1.28 Å from the Mg and 1.02 Å from the Sn. Those two atoms are 2.30 Å apart. Of the host's other atoms, these have drawn apart: C–C from 1.54 to 2.14 Å.", "atoms_as_element_x_y_z_spin": ["Mg 0.64 -0.66 0.76 0.02", "Sn -0.62 0.62 -0.68 0.00", "C 0.94 -0.93 -1.15 0.00", "C 0.98 1.17 0.91 0.01", "C -1.18 -0.99 0.85 0.00", "C -0.29 -1.97 1.60 0.39", "C 1.88 0.19 1.82 0.01", "C 1.80 -1.80 -0.17 0.01", "C -1.92 -0.14 -1.98 0.00", "C -1.91 1.93 0.09 0.00", "C 1.01 -0.68 2.72 0.30", "C 0.15 1.93 -1.97 0.00", "C 0.80 -2.71 0.78 0.00", "C 2.70 -0.82 0.81 0.01"]}, "spin_on_all_atoms_by_element": {"HSE06": {"C": 0.98, "Mg": 0.02, "Sn": 0.01}, "DD-PBE0": {"C": 0.98, "Mg": 0.02, "Sn": 0.01}, "r²SCAN": {"C": 0.98, "Mg": 0.01, "Sn": 0.01}, "PBEsol": {"C": 0.98, "Mg": 0.02, "Sn": 0.01}}, "isotopes": {"¹¹⁹Sn": {"I": "1/2", "γ/2π_MHz/T": -15.966, "natural_abundance_percent": 8.59, "tests_on_radicals": {"with s-like spin": {"all_electron_a_in_HSE06_MHz": -4108, "VASP's_error_percent": {"HSE06": -2, "r²SCAN": -3, "PBEsol": 4}}, "with pure p spin": {"all_electron_a_in_HSE06_MHz": -1134, "VASP's_error_percent": {"HSE06": -9, "r²SCAN": -22, "PBEsol": 8}}, "VASP's_error_in_b_in_HSE06_percent": 0}}, "²⁵Mg": {"I": "5/2", "γ/2π_MHz/T": -2.608, "Q_barn": 0.199, "natural_abundance_percent": 10.0, "tests_on_radicals": {"with s-like spin": {"all_electron_a_in_HSE06_MHz": -177, "VASP's_error_percent": {"HSE06": 0, "r²SCAN": -6, "PBEsol": 0}}, "VASP's_error_in_b_in_HSE06_percent": 1}}, "¹³C": {"I": "1/2", "γ/2π_MHz/T": 10.708, "natural_abundance_percent": 1.07, "tests_on_radicals": {"with s-like spin": {"all_electron_a_in_HSE06_MHz": 288, "VASP's_error_percent": {"HSE06": 1, "r²SCAN": 9, "PBEsol": 5}}, "with pure p spin": {"all_electron_a_in_HSE06_MHz": 83.2, "VASP's_error_percent": {"HSE06": 5, "r²SCAN": 40, "PBEsol": 19}}, "VASP's_error_in_b_in_HSE06_percent": 3}}}, "about_the_shells": "No symmetry was imposed on the runs. The approximate point group has those of the crystal's operations that keep the nearby atoms within 0.07 Å (0.2 Å in a flexible network, if its bonds match), and the main spins and their couplings within 15%, in HSE06 or on a mesh if one was run. Spins and tensors are averaged over it, since the supercell and its k-point often have less symmetry than the defect. Where they split like nuclei by more than that, the group found is too low. A shell is the nuclei of one element that lie about as far from the defect's middle and whose principal values match within about 5% of the largest, by symmetry or by chance. Its values are their mean, and its place, neighbours and axis are those of one of them. Only the defect's own atoms, those with the most spin and the most strongly coupled are given, and none that lies nearly as close to the defect's image in the next cell. The values are for one frozen structure, whose spin can be gathered on fewer atoms than ESR finds. A real centre that hops or tunnels between like distortions shows their average, and one on another of the host's sites may differ.", "approximate_point_group": "C1", "shells": [{"nucleus": "¹¹⁹Sn", "count": 1, "role": "the defect's own", "place_Å": "-0.62 0.62 -0.68", "from_the_nearest_atom_with_the_most_spin_Å": 3.47, "neighbours": "6 C at 1.99 to 2.31 Å and 1 Mg at 2.30 Å", "spin_on_each_atom": {"HSE06": 0.005, "DD-PBE0": 0.005, "r²SCAN": 0.005, "PBEsol": 0.006}, "spin_in_its_sphere_in_HSE06": {"s": 0.001, "p": 0.003, "d": 0.002}, "isotropic_a_MHz": {"HSE06": -68.5, "DD-PBE0": -70.3, "r²SCAN": -72.5, "PBEsol": -77.4}, "axial_b_MHz": {"HSE06": -7.56, "DD-PBE0": -7.71, "r²SCAN": -7.85, "PBEsol": -8.12}, "principal_values_in_HSE06_MHz": [-83.6, -61.2, -60.6], "axis_of_b_in_HSE06": "0.17 -0.25 0.95"}, {"nucleus": "²⁵Mg", "count": 1, "role": "the defect's own", "place_Å": "0.64 -0.66 0.76", "from_the_nearest_atom_with_the_most_spin_Å": 1.82, "neighbours": "9 C at 1.82 to 2.07 Å and 1 Sn at 2.30 Å", "spin_on_each_atom": {"HSE06": 0.016, "DD-PBE0": 0.016, "r²SCAN": 0.014, "PBEsol": 0.018}, "spin_in_its_sphere_in_HSE06": {"s": -0.001, "d": 0.014}, "isotropic_a_MHz": {"HSE06": 3.56, "DD-PBE0": 3.17, "r²SCAN": 3.09, "PBEsol": 1.93}, "axial_b_MHz": {"HSE06": -0.34, "DD-PBE0": -0.31, "r²SCAN": -0.32, "PBEsol": -0.24}, "principal_values_in_HSE06_MHz": [4.22, 3.57, 2.89], "quadrupole_coupling_eQVzz/h_MHz": {"HSE06": -10.7, "DD-PBE0": -10.7, "r²SCAN": -11.1, "PBEsol": -10.8}, "η_in_HSE06": 0.99}, {"nucleus": "¹³C", "count": 1, "role": "the one with the most spin in HSE06", "place_Å": "-0.29 -1.97 1.60", "neighbours": "3 C at 1.43 to 1.55 Å and 1 Mg at 1.82 Å", "spin_on_each_atom": {"HSE06": 0.392, "DD-PBE0": 0.379, "r²SCAN": 0.382, "PBEsol": 0.329}, "spin_in_its_sphere_in_HSE06": {"s": 0.03, "p": 0.261}, "isotropic_a_MHz": {"HSE06": 164, "DD-PBE0": 152, "r²SCAN": 176, "PBEsol": 120}, "core's_part_of_a_in_HSE06_MHz": -57.6, "axial_b_MHz": {"HSE06": 48.3, "DD-PBE0": 46.8, "r²SCAN": 48.6, "PBEsol": 40.2}, "principal_values_in_HSE06_MHz": [261, 116, 116], "axis_of_b_in_HSE06": "0.56 0.63 0.54"}, {"nucleus": "¹³C", "count": 1, "place_Å": "1.01 -0.68 2.72", "from_the_nearest_atom_with_the_most_spin_Å": 2.14, "neighbours": "3 C at 1.49 to 1.53 Å and 1 Mg at 2.00 Å", "spin_on_each_atom": {"HSE06": 0.302, "DD-PBE0": 0.294, "r²SCAN": 0.291, "PBEsol": 0.26}, "spin_in_its_sphere_in_HSE06": {"s": 0.029, "p": 0.193}, "isotropic_a_MHz": {"HSE06": 175, "DD-PBE0": 165, "r²SCAN": 179, "PBEsol": 135}, "core's_part_of_a_in_HSE06_MHz": -41.0, "axial_b_MHz": {"HSE06": 35.6, "DD-PBE0": 34.7, "r²SCAN": 35.4, "PBEsol": 30.2}, "principal_values_in_HSE06_MHz": [246, 140, 139], "axis_of_b_in_HSE06": "0.55 0.54 0.64"}, {"nucleus": "¹³C", "count": 1, "place_Å": "-1.87 -3.58 1.70", "from_the_nearest_atom_with_the_most_spin_Å": 2.26, "neighbours": "4 C at 1.51 to 1.55 Å", "spin_on_each_atom": {"HSE06": 0.021, "DD-PBE0": 0.021, "r²SCAN": 0.021, "PBEsol": 0.02}, "spin_in_its_sphere_in_HSE06": {"s": 0.004, "p": 0.008}, "isotropic_a_MHz": {"HSE06": 30.8, "DD-PBE0": 30.3, "r²SCAN": 32.2, "PBEsol": 28.7}, "core's_part_of_a_in_HSE06_MHz": -0.9, "axial_b_MHz": {"HSE06": 1.93, "DD-PBE0": 1.86, "r²SCAN": 1.9, "PBEsol": 1.57}, "principal_values_in_HSE06_MHz": [34.6, 28.8, 28.8], "axis_of_b_in_HSE06": "0.61 0.53 0.59"}, {"nucleus": "¹³C", "count": 1, "place_Å": "2.73 1.01 2.64", "from_the_nearest_atom_with_the_most_spin_Å": 4.37, "neighbours": "4 C at 1.45 to 1.55 Å", "spin_on_each_atom": {"HSE06": 0.015, "DD-PBE0": 0.015, "r²SCAN": 0.014, "PBEsol": 0.015}, "spin_in_its_sphere_in_HSE06": {"s": 0.003, "p": 0.005}, "isotropic_a_MHz": {"HSE06": 19.5, "DD-PBE0": 19.4, "r²SCAN": 20.2, "PBEsol": 19.6}, "core's_part_of_a_in_HSE06_MHz": -0.65, "axial_b_MHz": {"HSE06": 1.41, "DD-PBE0": 1.37, "r²SCAN": 1.34, "PBEsol": 1.18}, "principal_values_in_HSE06_MHz": [22.4, 18.1, 18.1], "axis_of_b_in_HSE06": "0.54 0.55 0.64"}, {"nucleus": "¹³C", "count": 1, "place_Å": "-1.93 -1.81 -0.11", "from_the_nearest_atom_with_the_most_spin_Å": 2.38, "neighbours": "4 C at 1.47 to 1.57 Å", "spin_on_each_atom": {"HSE06": 0.014, "DD-PBE0": 0.014, "r²SCAN": 0.014, "PBEsol": 0.014}, "spin_in_its_sphere_in_HSE06": {"s": 0.002, "p": 0.005}, "isotropic_a_MHz": {"HSE06": 17.3, "DD-PBE0": 17.0, "r²SCAN": 18.1, "PBEsol": 16.2}, "core's_part_of_a_in_HSE06_MHz": -0.77, "axial_b_MHz": {"HSE06": 1.33, "DD-PBE0": 1.29, "r²SCAN": 1.31, "PBEsol": 1.13}, "principal_values_in_HSE06_MHz": [20.0, 16.3, 15.8], "axis_of_b_in_HSE06": "0.53 0.59 0.61"}, {"nucleus": "¹³C", "count": 1, "place_Å": "1.88 0.19 1.82", "from_the_nearest_atom_with_the_most_spin_Å": 3.07, "neighbours": "4 C at 1.45 to 1.65 Å and 1 Mg at 1.84 Å", "spin_on_each_atom": {"HSE06": 0.01, "DD-PBE0": 0.011, "r²SCAN": 0.009, "PBEsol": 0.015}, "spin_in_its_sphere_in_HSE06": {"s": -0.002, "p": -0.005}, "isotropic_a_MHz": {"HSE06": -16.4, "DD-PBE0": -14.9, "r²SCAN": -15.9, "PBEsol": -9.69}, "core's_part_of_a_in_HSE06_MHz": 0.59, "axial_b_MHz": {"HSE06": 1.62, "DD-PBE0": 1.65, "r²SCAN": 1.61, "PBEsol": 1.67}, "principal_values_in_HSE06_MHz": [-18.5, -17.5, -13.2], "axis_of_b_in_HSE06": "-0.49 -0.53 0.69"}], "agreement_between_methods": {"about": "Each is against HSE06. The overlap is 1 − Σ|s − s′|/Σ(|s| + |s′|) over all atoms, and is 1 where their spins are the same. The counts and the mean are over the shells above that have a principal value of 5 MHz or more in HSE06, and the mean is of the changes' sizes, in the principal value whose axis lies nearest to that of HSE06's largest.", "DD-PBE0": {"overlap_of_the_atoms'_spins": 0.98, "shells_with_the_same_sign_of_a": "7 of 7", "same_strongest_shell": true, "mean_change_in_the_largest_principal_value_percent": 4}, "r²SCAN": {"overlap_of_the_atoms'_spins": 0.97, "shells_with_the_same_sign_of_a": "7 of 7", "same_strongest_shell": true, "mean_change_in_the_largest_principal_value_percent": 3}, "PBEsol": {"overlap_of_the_atoms'_spins": 0.89, "shells_with_the_same_sign_of_a": "7 of 7", "same_strongest_shell": true, "mean_change_in_the_largest_principal_value_percent": 15}}, "host_crystal": {"space_group": "Fd-3m", "primitive_cell_Å": ["0.0000 1.7799 -1.7799", "-1.7799 -1.7799 0.0000", "0.0000 1.7799 1.7799"], "supercell_matrix": [[-3, 0, 3], [-3, 0, -3], [-3, -6, -3]], "nearest_image_Å": 10.7}, "run_times": ["a rough start in PBEsol or PBEsol+U, an HSE06 relaxation, and the couplings in HSE06 and then in the three other methods, in VASP (216 atoms): 5,479 s on 16 vCPUs (AMD EPYC)."]}